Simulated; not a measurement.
{"formula": "Y6GaSn2", "space_group": "P-62m", "property": "orbital make-up of the electronic states", "method": {"name": "r²SCAN, with Löwdin's projections of the states", "program": "our DFT code", "known_error": "In our tests on 61 crystals, our DFT code and VASP agreed within 0.05 eV on a centre and 1 point on a share nine times in ten, but another choice of orbitals often changes a share by 10 to 60% of itself, and typically moves a centre by 0.1 eV, or by 0.3 for an early metal's d and 0.7 for a metal's p."}, "notes": ["Our DFT code projects the states on free atoms' orbitals, made orthogonal by Löwdin's method, and our own script averages over energy, so counts and shares are approximate.", "A shell's centre is the mean energy of the middle 80% of its filled states, over all its element's atoms, and its marks are the means around their 10% and 90% points. Its count includes its share of the bonds, so a formally empty shell has one too.", "Energies are from the Fermi level, and states are counted down to −17 eV. A shell may have gaps between its marks, so its centre is a mean and needn't be a level. Weight in a distant band can pull a mark far out, and the centre too.", "Densities of states are of both spins, and are converged to about 5%, except beside narrow peaks and in dips. Those at the Fermi level are averaged over about 0.1 eV, so beside a steep edge they take in its tail.", "The rest of the states lies in shells that aren't named, such as most elements' outer s, or in no orbital, as between the atoms. Most metals' empty p shells aren't projected on, so their neighbours' counts and shares take in part of that weight.", "The d shell of Y is wide enough to take in part of the neighbours' states, so its weight in the filled states and at the Fermi level can be too high.", "These states are calculated without spin–orbit coupling, which would split Sn 5p.", "The remaining notes are on the crystal's structure and ground state.", "r²SCAN can give a metal moments that are too large, or that the real one lacks, and can choose the wrong order."], "structure": {"cell": {"a": 8.252, "c": 4.329}, "sites": [["Y", "3f", 0.4068, 0, 0], ["Y", "3g", 0.7542, 0, 0.5], ["Ga", "1a", 0, 0, 0], ["Sn", "2d", "1/3", "2/3", 0.5]], "relaxed_in": "r²SCAN", "starting_structure": "a calculated one from the Alexandria database"}, "values": {"filled_shells": {"Y 4d": {"electrons_per_atom": 2.0, "centre_eV": -1.43, "lower_mark_eV": -4.7, "upper_mark_eV": -0.3}, "Ga 4s": {"electrons_per_atom": 1.2, "centre_eV": -6.2, "lower_mark_eV": -6.5, "upper_mark_eV": -4.8}, "Ga 4p": {"electrons_per_atom": 2.7, "centre_eV": -1.46, "lower_mark_eV": -3.0, "upper_mark_eV": -0.7}, "Sn 5s": {"electrons_per_atom": 1.4, "centre_eV": -7.37, "lower_mark_eV": -7.9, "upper_mark_eV": -5.9}, "Sn 5p": {"electrons_per_atom": 3.3, "centre_eV": -1.97, "lower_mark_eV": -3.3, "upper_mark_eV": -0.9}}, "states_at_the_fermi_level_per_eV_per_atom": 0.41, "mean_states_per_eV_per_atom_in_ranges_from_the_fermi_level": {"−1.5 to 0 eV": 0.9, "−0.3 to 0 eV": 0.47, "0 to 0.3 eV": 0.33, "0 to 1.5 eV": 0.76}, "shares_at_the_fermi_level_percent": {"Y 4d": 84, "Sn 5p": 7, "Ga 4p": 3, "the rest": 5}, "states_at_the_fermi_level_per_eV_per_atom_of_its_element": {"Y 4d": 0.52, "Ga 4s": 0.013, "Ga 4p": 0.12, "Sn 5s": 0.005, "Sn 5p": 0.13}}, "ground_state": {"method": "r²SCAN", "program": "our DFT code", "energy_above_hull_meV_per_atom": 0, "magnetic_order": "ferromagnetic"}, "notes_on_the_results": {"notes": ["Within 1.5 eV of the Fermi level the density of states, per eV and atom and averaged over about 0.1 eV, is highest (1.21) at the upper end of that range. Within 1.5 eV of the Fermi level it is lowest (0.30) at +0.25 eV."]}, "run_times": {"this_property": ["Our DFT code, r²SCAN single point with density of states (9 atoms, 200 k-points, 1,215-point k-mesh for the density of states, spin-polarised): 53 s on 16 vCPUs (AMD EPYC)."]}}